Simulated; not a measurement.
{"formula": "Ti2Mn2RuIrSi2", "space_group": "P-4m2", "property": "magnetocrystalline anisotropy and orbital moments", "method": {"name": "r²SCAN with spin–orbit coupling, in the projected form, by second variation, summed by tetrahedra", "program": "dft", "known_error": "On 20 ferromagnetic metals in our tests, given their measured structures and orders, it had the measured easy direction for 16 and the anisotropy constant within a factor of two for 10, but another order can reverse its sign. r²SCAN has no unique form for spins that can tilt. On 60 random magnets with small cells, in the DFT code but with smearing, older PAW data and coarser k-meshes, the spin–orbit part in its multicollinear form, which we trust less, differed from the projected form's by a median of 21%, and had the other sign for 6. In the projected form, second variation came within 10% of self-consistent runs for 56 of the 58 of those that had both."}, "notes": ["With so heavy an element, second variation can be a third off a self-consistent result.", "The anisotropy is for 0 K, and includes the dipolar energy. We haven't tested the orbital moments against measurements.", "An element's sites are numbered as they come in the structure.", "The remaining notes are on the crystal's structure and ground state.", "r²SCAN can give a metal moments that are too large, or that the real one lacks, and can choose the wrong order."], "structure": {"cell": {"a": 4.154, "c": 5.865}, "sites": [["Ti", "2g", 0, 0.5, 0.2452], ["Mn", "1a", 0, 0, 0], ["Mn", "1c", 0.5, 0.5, 0.5], ["Ru", "1b", 0.5, 0.5, 0], ["Ir", "1d", 0, 0, 0.5], ["Si", "2g", 0, 0.5, 0.7546]], "relaxed_in": "r²SCAN", "starting_structure": "a calculated one from the Open Quantum Materials Database"}, "values": {"anisotropy_constant_MJ_per_m3": -0.23, "anisotropy_energy_meV_per_magnetic_atom": -0.071, "easy_plane_at_right_angles_to": "c", "direction_is_clear_of_the_k_point_error": true, "spin_magnetisation_T": 0.11, "orbital_moments_μB": {"spins along c": {"Ti": -0.002, "Mn1": 0.013, "Mn2": 0.046, "Ru": 0.011, "Ir": 0.011}, "spins along a": {"Ti": -0.002, "Mn1": 0.016, "Mn2": 0.048, "Ru": 0.011, "Ir": 0.012}}}, "ground_state": {"method": "r²SCAN", "program": "dft", "energy_above_hull_meV_per_atom": 103, "magnetic_order": "ferromagnetic"}, "notes_on_the_results": {"notes": ["Spin–orbit coupling is added to the collinear state by second variation. In r²SCAN the spin moments within atomic spheres are Ti −0.14, Mn1 0.37, Mn2 0.77, Ru 0.11, Ir 0.04 μB.", "The spins lie in the plane at right angles to c. Along c they cost 0.071 meV per magnetic atom more, so K = −0.226 MJ/m³, to within about 0.064 from the k-points and how they are summed.", "In meV per magnetic atom, the energy along a less that along c is made of −0.067 from spin–orbit coupling in second variation with smearing, −0.004 from removing the smearing and +0.000 from the dipolar fields between the atoms (without a sample's shape). Half the change in each element's spin–orbit energy is Ti +0.003, Mn +0.015, Ru +0.023, Ir −0.106, Si +0.000. That splits what two elements cause together equally between them, and would add up to the first part if second order were exact.", "Orbital moments are means over a site's atoms, projected on orthogonalised (Löwdin) atomic orbitals, in second variation, and positive where parallel to the atom's spin.", "The anisotropy field 2|K|/M would be 5.4 T, but no field, magnetic hardness or energy product is given as a value where μ₀M is under 0.2 T.", "The dipolar part is summed over the spin density of the run without spin–orbit coupling. It leaves out each atom's field on itself, taking an atom to be all the points that lie nearest to it.", "In its projected form, r²SCAN sees the spin density only along the direction that is being tested, so a tilt of the spins away from that direction has no exchange field.", "The finest k-mesh has 4,536 points. The directions' energies are summed on it by tetrahedra, which have no smearing but converge more slowly with the k-mesh. The density, the spin and orbital moments and the elements' shares have a Gaussian smearing of 0.1 eV. The PAW data and the cutoff, of 627 eV, are the defaults of the DFT code."]}, "run_times": {"this_property": ["r²SCAN single point (8 atoms, 567 k-points, spin-polarised): 29 s on 4 vCPUs (Intel Xeon).", "NumPy and SciPy, dipolar sum over the spin density: 3 s on 4 vCPUs (Intel Xeon).", "r²SCAN single point with force-theorem magnetic anisotropy, continued from the converged state (8 atoms, 567 k-points, 4,536-point k-mesh for the non-self-consistent bands, spin-polarised): 4.4 min on 4 vCPUs (Intel Xeon).", "Together these used 20 vCPU-minutes."]}}